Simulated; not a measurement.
{"formula": "MgCd2ZnO4", "space_group": "Imma", "property": "point defect", "of": {"defect": "Al on Mg's site"}, "method": {"name": "r²SCAN supercell at one k-point, searched from several starting structures in PBEsol, corrected for its size, and set against HSE06's band edges", "program": "VASP 6.6.1, with our DFT code for the band edges and the permittivity, and pydefect 0.10.1 for the correction", "known_error": "Twenty donors' levels were 0.15 eV from measured ones on average, but the seven deeper than 0.1 eV were 0.4 off and the worst 1.4; formation energies were 0.5 eV off for Schottky and Frenkel pairs, nearly all in halides, and a like calculation of neutral oxygen vacancies was 0.8 eV off."}, "notes": ["Charges from +1 to −1 were calculated, in a supercell of 96 atoms whose images lie 11.0 Å apart. There, at one mean-value k-point, away from Γ, VASP relaxed nine defect structures with PBEsol, and then, with r²SCAN, the best at each charge that the defect held. A relaxation stops, often at its first step in the second functional, once it is predicted to gain under 4 meV more in the first or 8 meV in the second, and that gain is counted. One that runs out of steps may have up to 50 meV left. The size correction (after Kumagai and Oba) uses a static permittivity of 17.7 to 18.5 by axis.", "Only the nearest neighbours are listed, so longer bonds may be left out.", "The remaining notes are on the crystal's structure and ground state.", "The gap of an oxide of Zn, Cd, In or tetravalent Sn in r²SCAN is often half the real one."], "caution": "Some of these results are doubtful; see the notes after them.", "structure": {"cell": {"a": 6.327, "b": 6.345, "c": 8.975}, "sites": [["Mg", "4c", 0.25, 0.25, 0.25], ["Cd", "4a", 0, 0, 0], ["Cd", "4d", 0.25, 0.25, 0.75], ["Zn", "4b", 0, 0, 0.5], ["O", "8h", 0, 0.0206, 0.2577], ["O", "8i", 0.2314, 0.25, 0.4894]], "relaxed_in": "r²SCAN", "starting_structure": "a calculated one from the Alexandria database"}, "values": {"host_band_gap_eV": 1.92, "stable_charges": [1, 0], "further_charges_may_be_stable": true, "transition_levels": [{"charges": "+1/0", "above_valence_band_eV": 1.92, "below_conduction_band_eV": 0.01, "kind": "shallow donor"}], "formation_energy_with_fermi_level_at_valence_band_top_eV": {"+1": -1.42, "0": 0.49}, "formation_energy_with_fermi_level_in_mid_gap_eV": -0.46, "growth_for_these_energies": {"favours_the_defect": "most", "chemical_potentials_from_elements_at_0_K_eV": {"Al": -4.73, "Mg": -3.43}, "in_equilibrium_with": ["the phases into which the crystal would decompose, in its place", "elemental Cd", "solid CdO from the Materials Project", "solid MgO from the Materials Project", "solid ZnO from the Materials Project", "solid ZnAl₂O₄ from the Materials Project"]}}, "ground_state": {"method": "r²SCAN", "program": "our DFT code", "energy_above_hull_meV_per_atom": 77, "magnetic_order": "none"}, "notes_on_the_results": {"notes": ["Aligned by the mean electrostatic potential, HSE06's valence-band top lies 0.81 eV below r²SCAN's, and its conduction-band bottom 0.15 eV above r²SCAN's, whose gap is 0.96 eV with the supercell's settings. Unless it is said below, a deep level stays put while those edges move, so its depth changes by that edge's shift.", "The level (+1/0) is shallow: no deeper state of its electron was found by a search that began in PBEsol, and a hydrogen-like model with a calculated band mass of 0.21 free-electron masses binds it by under 0.01 eV.", "At a charge of +1, it has 6 O at 1.98 Å, where Mg had 6 O at 2.15 Å.", "These energies put the crystal 77 meV per atom above its competing phases of other formulas, so it is taken as level with them, which narrows the chemical potentials' range or fixes them.", "At a charge of −1 the extra electrons spread widely from each of the search's usual starting structures that settled in PBEsol, whose conduction band lies too low. So three distorted starting structures were relaxed again at a k-point where that band lies 0.98 eV higher. None gave a settled structure with those electrons localised in the gap. A DX centre isn't ruled out.", "O₂ is taken as no richer than at 1000 K and 1 bar, and all else is at 0 K. With the Fermi level less than 1.42 eV above the valence-band top its energy is below zero, so it would form until it had pushed the Fermi level back. No growth is in equilibrium with so unstable a crystal. Its own atoms' chemical potentials are on average 0.08 eV higher than those that are used, and one element's may be many times that, which would shift the formation energies, but not the levels."]}, "run_times": {"this_property": ["Our DFT code, r²SCAN single point (16 atoms, 4×4×4 k-mesh): 14 s on 4 vCPUs (Intel Xeon Platinum 8488C).", "Our DFT code, HSE06 single point with band energies, 2 runs (16 atoms, 75 k-points): 45 s (bands at 3 k-points) and 59 s (bands at 1 k-point) on 16 vCPUs (AMD EPYC).", "Our DFT code, r²SCAN single point with band energies (16 atoms, 5×5×5 k-mesh, bands at 4 k-points): 6 s on 16 vCPUs (AMD EPYC).", "Our DFT code, r²SCAN DFPT Γ-point phonons, permittivity and Born charges with their ground state (16 atoms, 5×5×5 k-mesh, 7×7×7 k-mesh for the density and further k-points of its own for the field's response): 96 s on 16 vCPUs (AMD EPYC).", "pydefect, finite-size charge corrections, 8 runs: 2 s each on 4 vCPUs, summing to 16 s.", "Its runs, timed or not, include those on the perfect crystal, and any on an element, but not those behind its hull of competing phases."]}}